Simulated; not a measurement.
{"material": "amorphous SiO₂/largely crystalline HfO₂ with an oxide layer of 50% Li and 50% Ta", "family": "dipole layers between amorphous silica and largely crystalline hafnia", "design": {"dopant": "Li", "codopant": "Ta", "share": 50}, "added_cations_1e14_per_cm2": {"Li": 3.63, "Ta": 3.63}, "method": "Learned potentials made this structure. NEP89 quenched the two films, and PET-MAD relaxed them, and then, with every mass set to 25 u, melted the middle of the stack at 5000 K, held it at 3200 K for 4.5 ps, cooled it to 1400 K in 9 ps and then to 100 K, and relaxed it. r²SCAN at 500 eV (PAW, Γ point, dipole correction) then relaxed it for up to 12 steps, towards 0.12 eV/Å. Atoms tagged 0 stayed where the potentials put them, and those tagged 2 moved as one body. The undoped stacks' and crystalline oxides' values were calculated beforehand in the DFT code, with the same PAW files. A threshold shift is the vacuum step of a blank, which is the same stack with a layer of HfO₂, less this stack's.", "check_against_measurements": "This method missed its check: for six elements, differences between mean shifts were 0.32 V off, where 0.25 was allowed and predicting no change gives 0.44. That supports a large change's direction, and not its size. The other quantities are unchecked. No measured shift was compared for Li.", "limits": "There is no silicon channel, gate metal or fixed charge, and the layer was put at the interface by hand. The potentials have no explicit long-range electrostatics. PET-MAD's energies favour large dipoles more than r²SCAN's do, so it probably exaggerates differences between layers. The slab's free faces can set its gap. The melt's height is fixed by an assumed volume for each oxide, which the added thickness mostly repeats.", "note": "This is one small glass. Its step scatters from glass to glass by 0.6 to 1.2 V, depending on the layer, so only the mean of many is a prediction. A state's shares are as the DFT code divides it among the atoms, and another division would give other shares.", "zero_of_the_shifts": "The blank only adds HfO₂ to HfO₂, which should shift nothing, yet its vacuum step lies 0.26 ± 0.05 V from that of the stack with no layer, for an unknown cause. So the zero of these shifts is unsure by about that much, and those from the blank were mostly more negative than the measured ones.", "threshold_shift_of_all_cells_V": {"mean": -0.584, "standard_error": 0.069, "cells": 128, "mean_from_the_stack_with_no_layer": -0.319}, "r2SCAN": {"vacuum_step_hafnia_less_silica_eV": 0.262, "slab_gap_eV": 3.711, "highest_filled_state_shares": {"O": 0.95, "Si": 0.0, "Hf": 0.05, "Ta": 0.0, "Li": 0.0}, "lowest_empty_state_shares": {"O": 0.6, "Si": 0.37, "Hf": 0.0, "Ta": 0.0, "Li": 0.02}, "threshold_shift_V": -1.88, "largest_force_left_eV_per_angstrom": 0.101, "dopants": {"Li": {"effective_coordination_number": 3.04, "oxygen_bond_angstrom": 1.959, "share_of_its_oxygens_on_Si": 0.46, "share_of_its_oxygens_on_Hf": 0.46}, "Ta": {"effective_coordination_number": 4.92, "oxygen_bond_angstrom": 1.937, "share_of_its_oxygens_on_Si": 0.23, "share_of_its_oxygens_on_Hf": 0.77}}, "Si_O_Si_bridges": 44, "oxygens_on_one_Si": 8, "O_O_bonds": 0}, "structure_from_the_learned_potentials": {"cell_angstrom": [10.5, 10.5, 29.0], "elements": "O O O O O O Si Si O Si Si O Si Si O O O Si O O O O O Si O Si O O O O O O Si O O Si Si Si O Si O O O O Si O O O Si O O Si Si Si O Si O O O Si O Si O O O Si O O O Si O O O Hf O Hf O O Hf O O O O O Hf Hf O O O O O O Hf O Hf O O O O Hf O O O O O O Hf Hf Hf Hf O O Hf O O O Hf Hf O O O Hf O O O Hf Hf Hf O Hf O O O Hf Hf O O Hf O O O O O Hf Ta Ta O Li Li O Ta O O Ta O O O O O O O O Li Li", "tags": "01001011010111000000111110000110010111011001010100001110001000111111111121122112221212221211211211112221111212112222212221212222212112111211211111111111111111111111", "positions_angstrom": [[6.141, 8.973, 7.535], [0.072, 5.017, 12.339], [9.391, 1.949, 9.294], [10.166, 5.298, 6.488], [1.155, 7.747, 10.064], [6.963, 2.756, 8.647], [8.32, 3.193, 9.464], [10.414, 1.094, 13.586], [1.742, 6.793, 5.716], [2.458, 7.43, 11.004], [8.683, 5.002, 7.095], [8.532, 0.603, 11.339], [9.563, 6.178, 12.861], [5.958, 8.064, 13.862], [5.403, 3.307, 6.689], [3.148, 7.397, 7.893], [1.824, 9.548, 8.218], [3.17, 6.574, 6.489], [3.683, 3.306, 8.667], [4.172, 9.455, 9.284], [3.163, 0.594, 12.956], [8.77, 5.583, 14.122], [5.839, 6.527, 13.171], [3.333, 3.49, 10.22], [3.705, 6.79, 10.207], [0.199, 6.823, 6.239], [8.494, 9.266, 6.811], [4.538, 7.1, 5.76], [6.724, 8.22, 5.239], [3.101, 2.007, 10.885], [2.218, 3.439, 12.85], [7.877, 6.436, 6.873], [0.592, 8.653, 8.805], [1.94, 4.303, 10.469], [10.077, 9.801, 9.288], [9.02, 0.439, 9.801], [9.95, 8.706, 14.508], [3.296, 9.463, 13.055], [7.638, 0.006, 9.049], [6.965, 6.932, 12.023], [6.206, 6.762, 10.572], [3.407, 5.007, 6.74], [8.854, 4.558, 8.668], [2.22, 6.287, 12.157], [5.357, 8.448, 6.178], [6.601, 2.955, 15.985], [4.016, 9.436, 6.52], [6.707, 0.026, 15.829], [8.147, 7.855, 6.029], [7.968, 3.675, 6.409], [6.979, 1.038, 6.701], [7.304, 10.127, 7.522], [2.295, 1.845, 12.346], [4.958, 5.809, 10.095], [6.69, 1.718, 13.117], [4.506, 4.257, 7.656], [0.11, 7.644, 7.641], [5.345, 5.358, 8.569], [4.828, 9.163, 13.458], [3.329, 9.028, 7.968], [9.567, 7.525, 5.261], [6.842, 2.643, 7.037], [7.952, 3.158, 11.073], [9.217, 2.172, 13.321], [2.925, 8.906, 11.552], [8.044, 1.934, 12.217], [4.56, 4.404, 10.851], [0.588, 1.798, 17.628], [7.162, 8.415, 12.733], [1.624, 4.767, 12.012], [9.689, 10.148, 13.794], [0.811, 1.217, 12.172], [10.339, 3.612, 23.759], [10.377, 8.578, 17.477], [10.06, 8.009, 19.644], [10.338, 10.302, 22.233], [5.088, 9.184, 21.946], [6.793, 10.488, 20.166], [4.985, 6.386, 19.515], [5.087, 6.462, 21.747], [5.088, 3.932, 21.937], [6.836, 3.613, 23.756], [3.29, 5.243, 20.02], [8.588, 9.187, 21.941], [3.369, 9.112, 18.304], [6.838, 5.051, 22.227], [10.34, 6.418, 23.699], [10.336, 1.169, 23.71], [4.216, 2.694, 19.957], [1.587, 9.182, 21.942], [0.994, 1.448, 14.717], [3.304, 7.698, 19.775], [1.587, 7.71, 23.33], [3.35, 10.452, 20.088], [3.214, 3.636, 18.503], [8.589, 3.937, 21.945], [3.268, 9.218, 16.3], [8.632, 9.678, 17.744], [8.413, 6.314, 11.711], [6.584, 8.92, 17.207], [5.096, 1.211, 21.75], [8.588, 6.465, 21.744], [3.335, 8.858, 23.761], [5.067, 7.583, 17.879], [8.944, 8.006, 15.609], [1.796, 7.571, 17.689], [6.817, 3.922, 17.772], [1.588, 2.463, 23.335], [8.562, 9.566, 19.729], [5.087, 7.711, 23.333], [10.429, 5.296, 20.079], [5.236, 10.096, 18.16], [10.34, 5.049, 22.227], [3.338, 6.416, 23.703], [1.592, 6.46, 21.745], [10.336, 8.86, 23.758], [3.338, 10.296, 22.232], [2.283, 1.453, 16.292], [6.837, 6.419, 23.702], [6.838, 8.86, 23.759], [8.589, 1.217, 21.75], [1.511, 0.981, 19.506], [1.59, 3.93, 21.941], [10.056, 4.192, 16.334], [3.339, 3.61, 23.758], [3.339, 5.048, 22.228], [8.587, 7.715, 23.329], [5.089, 2.465, 23.332], [3.34, 1.168, 23.702], [0.07, 3.689, 18.245], [1.584, 1.21, 21.752], [9.666, 6.623, 17.727], [6.772, 5.401, 19.986], [6.838, 10.303, 22.234], [8.643, 6.242, 19.517], [10.241, 0.151, 20.126], [4.978, 4.806, 18.064], [8.588, 2.464, 23.336], [4.223, 1.414, 15.266], [2.671, 3.318, 16.514], [6.842, 1.17, 23.71], [0.598, 9.122, 15.635], [2.326, 8.562, 13.918], [1.592, 6.506, 19.522], [9.243, 5.818, 15.951], [6.026, 1.501, 14.996], [3.458, 6.3, 15.578], [5.205, 6.328, 16.294], [3.199, 0.03, 10.307], [7.476, 5.565, 16.676], [5.111, 1.118, 19.551], [1.626, 5.04, 18.082], [3.308, 1.387, 18.103], [2.284, 7.66, 15.635], [7.39, 7.898, 19.102], [0.697, 6.47, 15.491], [10.151, 7.655, 13.243], [1.41, 9.895, 18.205], [6.334, 2.135, 18.573], [6.128, 7.948, 15.441], [8.627, 4.129, 18.685], [1.523, 2.986, 19.554], [5.783, 8.748, 9.576], [1.888, 4.944, 15.993]]}, "structure_after_r2SCAN": {"cell_angstrom": [10.5, 10.5, 29.0], "elements": "O O O O O O Si Si O Si Si O Si Si O O O Si O O O O O Si O Si O O O O O O Si O O Si Si Si O Si O O O O Si O O O Si O O Si Si Si O Si O O O Si O Si O O O Si O O O Si O O O Hf O Hf O O Hf O O O O O Hf Hf O O O O O O Hf O Hf O O O O Hf O O O O O O Hf Hf Hf Hf O O Hf O O O Hf Hf O O O Hf O O O Hf Hf Hf O Hf O O O Hf Hf O O Hf O O O O O Hf Ta Ta O Li Li O Ta O O Ta O O O O O O O O Li Li", "tags": "01001011010111000000111110000110010111011001010100001110001000111111111121122112221212221211211211112221111212112222212221212222212112111211211111111111111111111111", "positions_angstrom": [[6.141, 8.973, 7.535], [0.09, 5.064, 12.271], [9.391, 1.949, 9.294], [10.166, 5.298, 6.488], [1.169, 7.753, 10.062], [6.963, 2.756, 8.647], [8.326, 3.193, 9.465], [10.476, 1.137, 13.542], [1.742, 6.793, 5.716], [2.478, 7.45, 11.002], [8.683, 5.002, 7.095], [8.533, 0.625, 11.338], [9.597, 6.22, 12.838], [6.011, 8.131, 13.841], [5.403, 3.307, 6.689], [3.148, 7.397, 7.893], [1.824, 9.548, 8.218], [3.17, 6.574, 6.489], [3.683, 3.306, 8.667], [4.172, 9.455, 9.284], [3.189, 0.609, 12.928], [8.84, 5.627, 14.114], [5.883, 6.58, 13.18], [3.352, 3.51, 10.225], [3.716, 6.804, 10.189], [0.199, 6.823, 6.239], [8.494, 9.266, 6.811], [4.538, 7.1, 5.76], [6.724, 8.22, 5.239], [3.139, 2.041, 10.904], [2.234, 3.482, 12.834], [7.877, 6.436, 6.873], [0.592, 8.653, 8.805], [1.961, 4.331, 10.448], [10.077, 9.801, 9.288], [9.023, 0.441, 9.807], [10.034, 8.746, 14.474], [3.33, 9.485, 13.042], [7.638, 0.006, 9.049], [6.988, 6.968, 12.015], [6.214, 6.778, 10.57], [3.407, 5.007, 6.74], [8.854, 4.558, 8.668], [2.258, 6.304, 12.151], [5.357, 8.448, 6.178], [6.667, 3.07, 15.98], [4.016, 9.436, 6.52], [6.77, 0.145, 15.818], [8.147, 7.855, 6.029], [7.968, 3.675, 6.409], [6.979, 1.038, 6.701], [7.304, 10.127, 7.522], [2.318, 1.877, 12.363], [4.969, 5.824, 10.095], [6.723, 1.782, 13.1], [4.506, 4.257, 7.656], [0.11, 7.644, 7.641], [5.345, 5.358, 8.569], [4.866, 9.202, 13.424], [3.329, 9.028, 7.968], [9.567, 7.525, 5.261], [6.842, 2.643, 7.037], [7.979, 3.185, 11.068], [9.264, 2.204, 13.299], [2.96, 8.92, 11.538], [8.076, 1.967, 12.215], [4.58, 4.422, 10.852], [0.683, 1.916, 17.59], [7.185, 8.47, 12.673], [1.642, 4.796, 11.991], [9.776, 10.187, 13.752], [0.84, 1.255, 12.107], [10.448, 3.75, 23.734], [10.489, 8.709, 17.48], [10.163, 8.139, 19.621], [10.446, 10.44, 22.208], [5.197, 9.322, 21.921], [6.897, 10.614, 20.142], [5.09, 6.504, 19.494], [5.196, 6.6, 21.722], [5.197, 4.07, 21.912], [6.944, 3.751, 23.731], [3.393, 5.357, 19.996], [8.696, 9.326, 21.915], [3.474, 9.227, 18.281], [6.946, 5.189, 22.202], [10.449, 6.556, 23.673], [10.444, 1.307, 23.685], [4.327, 2.806, 19.913], [1.696, 9.32, 21.916], [1.1, 1.523, 14.62], [3.416, 7.818, 19.752], [1.696, 7.848, 23.305], [3.46, 10.577, 20.05], [3.313, 3.759, 18.472], [8.697, 4.075, 21.919], [3.351, 9.306, 16.272], [8.727, 9.779, 17.721], [8.429, 6.343, 11.7], [6.685, 9.033, 17.183], [5.204, 1.349, 21.724], [8.696, 6.603, 21.719], [3.443, 8.996, 23.735], [5.179, 7.698, 17.854], [8.999, 8.066, 15.546], [1.888, 7.675, 17.679], [6.906, 4.033, 17.78], [1.696, 2.601, 23.31], [8.665, 9.693, 19.715], [5.196, 7.85, 23.308], [10.535, 5.425, 20.052], [5.335, 10.21, 18.14], [10.449, 5.187, 22.202], [3.447, 6.554, 23.677], [1.701, 6.598, 21.719], [10.445, 8.998, 23.732], [3.446, 10.435, 22.207], [2.357, 1.59, 16.276], [6.946, 6.557, 23.676], [6.947, 8.999, 23.734], [8.698, 1.355, 21.724], [1.62, 1.101, 19.487], [1.698, 4.068, 21.915], [10.156, 4.308, 16.321], [3.448, 3.748, 23.732], [3.447, 5.186, 22.202], [8.696, 7.853, 23.304], [5.198, 2.603, 23.306], [3.449, 1.306, 23.676], [0.165, 3.805, 18.226], [1.692, 1.348, 21.727], [9.749, 6.759, 17.698], [6.873, 5.514, 19.954], [6.947, 10.441, 22.209], [8.742, 6.367, 19.495], [10.346, 0.273, 20.091], [5.073, 4.919, 18.045], [8.697, 2.602, 23.311], [4.286, 1.528, 15.221], [2.76, 3.444, 16.475], [6.951, 1.308, 23.684], [0.669, 9.194, 15.606], [2.365, 8.578, 13.895], [1.705, 6.611, 19.512], [9.312, 5.925, 15.947], [6.09, 1.622, 14.99], [3.551, 6.381, 15.579], [5.308, 6.414, 16.292], [3.297, 0.071, 10.37], [7.551, 5.676, 16.672], [5.229, 1.228, 19.537], [1.72, 5.154, 18.059], [3.38, 1.499, 18.058], [2.37, 7.735, 15.645], [7.488, 8.022, 19.103], [0.773, 6.572, 15.468], [10.203, 7.696, 13.192], [1.512, 10.013, 18.176], [6.456, 2.239, 18.556], [6.22, 8.054, 15.412], [8.725, 4.254, 18.662], [1.622, 3.098, 19.524], [5.785, 8.755, 9.618], [1.96, 5.046, 15.968]]}, "run_times": ["melt and quench of 2 cells with the learned potential PET-MAD, 64 runs (164 atoms): 1,994 to 6,087 s each on 4 vCPUs (AMD EPYC, Intel Xeon).", "r²SCAN relaxation, 128 runs (164 atoms): 133 to 857 s each on 16 vCPUs (AMD EPYC, Intel Xeon).", "HSE06 single point, 4 runs (164 atoms): 592 to 781 s each on 16 vCPUs (AMD EPYC, Intel Xeon)."]}